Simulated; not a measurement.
{"formula": "Na2CrSe3", "space_group": "C2/m", "property": "orbital make-up of the electronic states", "method": {"name": "r²SCAN, with Löwdin's projections of the states", "program": "our DFT code", "known_error": "In our tests on 61 crystals, our DFT code and VASP agreed within 0.05 eV on a centre and 1 point on a share nine times in ten, but another choice of orbitals often changes a share by 10 to 60% of itself, and typically moves a centre by 0.1 eV, or by 0.3 for an early metal's d and 0.7 for a metal's p."}, "notes": ["Our DFT code projects the states on free atoms' orbitals, made orthogonal by Löwdin's method, and our own script averages over energy, so counts and shares are approximate.", "A shell's centre is the mean energy of the middle 80% of its filled states, over all its element's atoms, and its marks are the means around their 10% and 90% points. Its count includes its share of the bonds, so a formally empty shell has one too.", "Energies are from the Fermi level, and states are counted down to −17 eV. A shell may have gaps between its marks, so its centre is a mean and needn't be a level. Weight in a distant band can pull a mark far out, and the centre too.", "Densities of states are of both spins, and are converged to about 5%, except beside narrow peaks and in dips. Those at the Fermi level are averaged over about 0.1 eV, so beside a steep edge they take in its tail.", "The rest of the states lies in shells that aren't named, such as most elements' outer s, or in no orbital, as between the atoms. Most metals' empty p shells aren't projected on, so their neighbours' counts and shares take in part of that weight.", "These states are calculated without spin–orbit coupling, which would split Se 4p.", "The remaining notes are on the crystal's structure and ground state.", "Without a U, r²SCAN can turn an insulating sulfide or selenide with moments into a metal, as r²SCAN did GaV₄S₈ in our tests, though most such metals had no gap in HSE06 either.", "r²SCAN can give a metal moments that are too large, or that the real one lacks, and can choose the wrong order."], "structure": {"cell": {"a": 6.63, "b": 11.534, "c": 7.223, "beta": 108.31}, "sites": [["Na", "2a", 0, 0, 0], ["Na", "2d", 0, 0.5, 0.5], ["Na", "4g", 0, 0.3467, 0], ["Cr", "4h", 0, 0.1678, 0.5], ["Se", "4i", 0.1987, 0, 0.7092], ["Se", "8j", 0.2414, 0.1873, 0.2888]], "relaxed_in": "r²SCAN", "starting_structure": "a calculated one from the Alexandria database"}, "values": {"filled_shells": {"Cr 3d": {"electrons_per_atom": 4.7, "centre_eV": -1.89, "lower_mark_eV": -4.1, "upper_mark_eV": -0.6}, "Se 4p": {"electrons_per_atom": 4.8, "centre_eV": -2.01, "lower_mark_eV": -3.7, "upper_mark_eV": -0.5}}, "states_at_the_fermi_level_per_eV_per_atom": 0.32, "mean_states_per_eV_per_atom_in_ranges_from_the_fermi_level": {"−1.5 to 0 eV": 0.89, "−0.3 to 0 eV": 0.6, "0 to 0.3 eV": 0.33, "0 to 1.5 eV": 0.11}, "shares_at_the_fermi_level_percent": {"Se 4p": 77, "Cr 3d": 20, "the rest": 3}, "states_at_the_fermi_level_per_eV_per_atom_of_its_element": {"Cr 3d": 0.39, "Se 4p": 0.5}}, "ground_state": {"method": "r²SCAN", "program": "our DFT code", "energy_above_hull_meV_per_atom": 100, "magnetic_order": "ferromagnetic"}, "notes_on_the_results": {"notes": ["Within 1.5 eV of the Fermi level the density of states, per eV and atom and averaged over about 0.1 eV, is highest (1.17) at the lower end of that range. Unaveraged, it is under 0.002, as in a gap or a very light band, from about +0.62 to +1.57 eV."]}, "run_times": {"this_property": ["Our DFT code, r²SCAN single point with density of states (12 atoms, 245 k-points, 1,440-point k-mesh for the density of states, spin-polarised): 2.7 min on 16 vCPUs (Intel Xeon)."]}}